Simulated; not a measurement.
{"formula": "La2In2Ge", "space_group": "Cmcm", "property": "plasma frequency and Fermi velocity", "method": {"name": "r²SCAN", "program": "The DFT code and BoltzTraP2 26.3.1", "known_error": "In our tests on 28 metals, its plasma frequencies missed the measured ones by 13% in the median and were mostly too high, most of all in the magnets Fe and FeSn, at 1.7 and 2.6 times the measured."}, "notes": ["BoltzTraP2 interpolated the bands from 417 irreducible k-points. The sums over the Fermi surface are at 300 K, without spin–orbit coupling. The plasma frequency is Drude's, unscreened. All electrons are taken to have one mean free path λ, which isn't calculated. Correlations that make electrons heavier are left out.", "These are the figures of the magnetic order that is given, and can change much with that order."], "caution": "The crystal's structure or ground state is in some doubt; see the notes after the results.", "structure": {"cell": {"a": 4.263, "b": 28.353, "c": 4.756}, "sites": [["La", "4c", 0, 0.0773, 0.25], ["La", "4c", 0, 0.7057, 0.25], ["In", "4c", 0, 0.3771, 0.25], ["In", "4c", 0, 0.4753, 0.25], ["Ge", "4c", 0, 0.8176, 0.25]], "relaxed_in": "r²SCAN", "starting_structure": "a calculated one from the Open Quantum Materials Database"}, "values": {"plasma_frequency_eV": 2.74, "rms_fermi_velocity_1e5_m_per_s": 4.36, "resistivity_times_mean_free_path_1e-16_ohm_m2": 30.4, "lowest_plasma_frequency_eV": 1.66, "highest_plasma_frequency_eV": 3.84, "resistivity_times_mean_free_path_along_best_axis_1e-16_ohm_m2": 15.8, "resistivity_times_mean_free_path_along_worst_axis_1e-16_ohm_m2": 77.3, "spin_polarisation_of_current_percent": 20}, "ground_state": {"method": "r²SCAN", "program": "dft", "energy_above_hull_meV_per_atom": 35, "magnetic_order": "ferromagnetic"}, "notes_on_the_results": {"notes": ["The plasma frequency is 3.84 eV along a, 2.23 along c and 1.66 along b, with a root mean square of 2.74.", "The resistivity times λ is 15.8 × 10⁻¹⁶ Ω m² along a, 44.6 along c and 77.3 along b, with a harmonic mean of 30.4.", "The mean plasma frequency is 2.12 eV for the majority spin and 1.73 eV for the minority spin, which add in squares. In these sums the two spins have 0.23 and 0.20 states per eV and atom, with root-mean-square velocities of 4.60 and 4.06 × 10⁵ m/s. With one relaxation time, the current's spin polarisation is 20%, in favour of the majority spin.", "The remaining notes are on the crystal's structure and ground state.", "DFT often gives a metal weak moments that the real one lacks, so this one's may not be real."]}, "run_times": {"this_property": ["r²SCAN single point with band energies, 5 runs (10 atoms, 432 k-points, spin-polarised): from 28 s (bands at 79 k-points) to 76 s (bands at 320 k-points) on 16 vCPUs (AMD EPYC), summing to 4.6 min.", "BoltzTraP2, band interpolation and Boltzmann transport, 3 runs (10 atoms, 12 bands): from 3 s (79 irreducible k-points) to 4 s (417 irreducible k-points) on 4 vCPUs (AMD EPYC), summing to 11 s.", "Together these used 74 vCPU-minutes."]}}